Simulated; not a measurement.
{"formula": "KBi2CuS4", "space_group": "Cmc2_1", "property": "point defect", "of": {"defect": "S vacancy", "site": ["S", "4a", 0, 0.4289, 0.0065]}, "method": {"name": "DD-RSH-CAM supercell at one k-point, with the atoms held where r²SCAN left them after a search in PBEsol, and corrected for its size", "program": "VASP 6.6.1, with our DFT code for the band gap and the permittivities, our DFT code for the step to the valence-band top, and pydefect 0.10.1 for the correction", "known_error": "Seven anion vacancies' levels were 0.2 eV from measured ones on average. Any check of this hybrid's levels against measurement, here or in the notes, used r²SCAN's step from the supercell's highest filled level to the valence-band top. None was repeated with the hybrid's own step, which is used here. That step is calculated in our DFT code, and is taken to be the same in VASP."}, "notes": ["The remaining notes are on the crystal's structure and ground state.", "The ground state's two gaps alone don't show whether spin–orbit coupling has inverted the bands.", "r²SCAN puts Cu's and Ag's filled d levels too high, so such a compound's gap is typically 0.6 to 1.1 eV too narrow, and can close.", "With spin–orbit coupling a gap in r²SCAN is usually too narrow, unless the bands are inverted, so it needn't be nearer the real one than the gap without."], "caution": "Some of these results are doubtful; see the notes after them.", "values": {"host_band_gap_eV": 1.63, "stable_charges": [2, 0], "further_charges_may_be_stable": true, "transition_levels": [{"charges": "+2/0", "above_valence_band_eV": 1.2, "below_conduction_band_eV": 0.44}]}, "structure": {"cell": {"a": 4.022, "b": 13.821, "c": 14.33}, "sites": [["K", "4a", 0, 0.1112, 0], ["Bi", "4a", 0, 0.3493, 0.2098], ["Bi", "4a", 0, 0.3817, 0.827], ["Cu", "4a", 0, 0.1486, 0.5262], ["S", "4a", 0, 0.0158, 0.78], ["S", "4a", 0, 0.2546, 0.373], ["S", "4a", 0, 0.2671, 0.6431], ["S", "4a", 0, 0.4289, 0.0065]], "relaxed_in": "r²SCAN", "starting_structure": "a measured one from the Crystallography Open Database"}, "ground_state": {"method": "r²SCAN", "program": "our DFT code", "energy_above_hull_meV_per_atom": 1, "magnetic_order": "none"}, "notes_on_the_results": {"notes": ["Charges from +2 to −2 were calculated, in a supercell of 80 atoms whose images lie 12.2 Å apart. There, at one mean-value k-point, away from Γ, VASP relaxed 15 defect structures with PBEsol, and then, with r²SCAN, the best at each charge that the defect held. A relaxation stops, often at its first step in the second functional, once it is predicted to gain under 4 meV more in the first or 8 meV in the second, and that gain is counted. One that runs out of steps may have up to 50 meV left. The size correction (after Kumagai and Oba) uses a static permittivity of 30 to over 200 by axis. Of three sites it is on the one that is lowest at a charge of +2, by 0.20 and 0.28 eV in PBEsol. Its other charges were started only there, and on another site its levels may differ. Of the four sites that S has, only three were calculated.", "VASP then ran DD-RSH-CAM on six of the defect's structures and on the perfect cell, with the atoms held. Those are the states that were stable in r²SCAN or might become so, and the hybrid hasn't tested any other charge. The valence-band top is the perfect cell's highest level, moved by DD-RSH-CAM's own step from its k-point to the true top, and the gap of 1.6 eV is DD-RSH-CAM's by our DFT code. These values leave out spin–orbit coupling, which narrows the ground state's gap by 0.58 eV. The step from the perfect cell's highest filled level to the valence-band top is 0.25 eV, by two DD-RSH-CAM runs in our DFT code on r²SCAN's structures: the perfect supercell at its one k-point, and the crystal's own cell on a k-mesh. Having only one k-point shifts that level, usually downwards through the exact exchange, and counting the step from it cancels that error. DD-RSH-CAM's share of exact exchange falls from 100% at short range to 10% at long range, which is the inverse of the crystal's electronic permittivity, and is half way between at 0.4 Å. In our tests DD-RSH-CAM gives Cu₂O its measured gap, but makes those of CuCl, CuBr and CuI 0.5 to 0.8 eV too wide.", "As the Fermi level rises through the gap, the defect's charge seems to go from +2 to 0. (+2/0) lies 1.20 eV above the valence-band top and 0.44 eV below the conduction-band bottom. It takes more than one electron at once, but there the charge +1 lies 0.10 eV higher, so near that a negative U isn't shown. No negative state was found to be stable in the gap (though the crossing (0/−1) lies only 0.05 eV inside the conduction band).", "Counting from the valence-band top, the study from r²SCAN's energies, in HSE06's gap of 1.5 eV, has (+2/0) at 1.10 eV. That puts (+2/0) 0.40 eV below HSE06's conduction-band bottom.", "At a charge of +2, its 2 nearest Cu (at first 2.30 Å away) move about 0.75 Å outwards, and its nearest Bi (at first 2.65 Å away) moves about 0.35 Å outwards. At a charge of 0, its 2 nearest Cu (at first 2.30 Å away) move by 0.2 to 0.5 Å outwards, and its nearest Bi (at first 2.65 Å away) moves about 0.6 Å inwards.", "The study in r²SCAN has these doubts, which the hybrid hasn't tested. A separate search, for the crystal's doping limits, found this defect lower, with a formation energy at the valence-band top of 4.21 eV at a charge of −2 and 5.53 eV at −3, though perhaps on another site. So a stable charge or a level may be missing or wrong here."]}, "run_times": {"this_property": ["Our DFT code, r²SCAN DFPT permittivity and Born charges with their ground state (16 atoms, 80 k-points, 363-point k-mesh for the density and further k-points of its own for the field's response): 3.3 min on 16 vCPUs (Intel Xeon).", "Our DFT code, RPA@r²SCAN dielectric matrix at one q-point with its ground state (16 atoms, 3 k-points, 1,662 empty bands, 150 eV screening cutoff): 85 s on 16 vCPUs (AMD EPYC).", "Our DFT code, DD-RSH-CAM single point (16 atoms, 40 k-points): 2.6 min on 32 vCPUs (AMD EPYC).", "Our DFT code, r²SCAN single point (16 atoms, 24 k-points): 19 s on 4 vCPUs (AMD EPYC).", "Our DFT code, HSE06 single point (16 atoms, 40 k-points): 87 s on 32 vCPUs (AMD EPYC).", "Our DFT code, r²SCAN single point with band energies (16 atoms, 54 k-points, bands at 4 k-points): 24 s on 4 vCPUs (AMD EPYC).", "Our DFT code, r²SCAN DFPT Γ-point phonons, permittivity and Born charges with their ground state (16 atoms, 80 k-points, 363-point k-mesh for the density and further k-points of its own for the field's response): 12 s on one H100 GPU.", "Our DFT code, r²SCAN DFPT Γ-point phonons with their ground state (16 atoms, 240 k-points): 2.5 min on 16 vCPUs (AMD EPYC).", "pydefect, finite-size charge corrections, 26 runs: 2 to 5 s each on 4 vCPUs, summing to 87 s.", "Our DFT code, DD-RSH-CAM single point of the perfect supercell for the step to the valence-band top (80 atoms, 1 k-point): 82 s on 16 vCPUs (Intel Xeon).", "Our DFT code, DD-RSH-CAM single point with band edges for the step to the valence-band top (16 atoms, 56 k-points): 82 s on 16 vCPUs (Intel Xeon).", "Its runs, timed or not, include those on the perfect crystal, and the semilocal search for the defect's structures."]}}